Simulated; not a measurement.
{"formula": "RbCO2N4", "space_group": "C2/c", "property": "orbital make-up of the electronic states", "method": {"name": "r²SCAN, with Löwdin's projections of the states", "program": "our DFT code", "known_error": "In our tests on 61 crystals, our DFT code and VASP agreed within 0.05 eV on a centre and 1 point on a share nine times in ten, but another choice of orbitals often changes a share by 10 to 60% of itself, and typically moves a centre by 0.1 eV, or by 0.3 for an early metal's d and 0.7 for a metal's p."}, "notes": ["Our DFT code projects the states on free atoms' orbitals, made orthogonal by Löwdin's method, and our own script averages over energy, so counts and shares are approximate.", "A shell's centre is the mean energy of the middle 80% of its filled states, over all its element's atoms, and its marks are the means around their 10% and 90% points. Its count includes its share of the bonds, so a formally empty shell has one too.", "Energies are from the valence-band top, and states are counted down to −12 eV, or −17 for Rb 4p. A shell may have gaps between its marks, so its centre is a mean and needn't be a level. Weight in a distant band can pull a mark far out, and the centre too.", "The shares of the highest filled and the lowest empty state are means over any states that are degenerate with them. Those within 0.3 eV can differ, since a flatter band nearby can outweigh that state.", "The rest of the states lies in shells that aren't named, such as most elements' outer s, or in no orbital, as between the atoms. Most metals' empty p shells aren't projected on, so their neighbours' counts and shares take in part of that weight.", "These states are calculated without spin–orbit coupling, which would split Rb 4p.", "The remaining notes are on the crystal's structure and ground state.", "The gap in r²SCAN is typically 20 to 30% too narrow, by our tests."], "caution": "Some of these results are doubtful; see the notes after them.", "values": {"filled_shells": {"Rb 4p": {"electrons_per_atom": 6.0, "centre_eV": -9.34, "lower_mark_eV": -9.6, "upper_mark_eV": -8.5}, "C 2p": {"electrons_per_atom": 2.0, "centre_eV": -7.06, "lower_mark_eV": -11.2, "upper_mark_eV": -1.7}, "O 2p": {"electrons_per_atom": 4.5, "centre_eV": -3.56, "lower_mark_eV": -8.7, "upper_mark_eV": -1.0}, "N 2p": {"electrons_per_atom": 2.9, "centre_eV": -4.97, "lower_mark_eV": -9.7, "upper_mark_eV": -0.8}}, "shares_within_0.3_eV_of_the_valence_band_top_percent": {"N 2p": 69, "O 2p": 11, "C 2p": 7, "the rest": 13}, "shares_within_0.3_eV_of_the_conduction_band_bottom_percent": {"N 2p": 95, "O 2p": 2, "the rest": 3}, "shares_of_the_highest_filled_state_percent": {"N 2p": 71, "O 2p": 13, "C 2p": 7, "the rest": 9}, "shares_of_the_lowest_empty_state_percent": {"N 2p": 93, "O 2p": 3, "the rest": 4}}, "structure": {"cell": {"a": 9.128, "b": 11.574, "c": 9.222, "beta": 110.91}, "sites": [["Rb", "4e", 0, 0.043, 0.25], ["Rb", "4e", 0, 0.4545, 0.25], ["C", "8f", 0.0996, 0.233, 0.9559], ["O", "8f", 0.1415, 0.3823, 0.584], ["O", "8f", 0.1974, 0.2565, 0.3076], ["N", "8f", 0.0542, 0.1995, 0.5959], ["N", "8f", 0.1513, 0.3395, 0.9378], ["N", "8f", 0.1652, 0.2786, 0.624], ["N", "8f", 0.1976, 0.1437, 0.0178]], "relaxed_in": "r²SCAN", "starting_structure": "a measured one from the Crystallography Open Database"}, "ground_state": {"method": "r²SCAN", "program": "our DFT code", "energy_above_hull_meV_per_atom": 682, "magnetic_order": "none"}, "notes_on_the_results": {"notes": ["What a shell has below the lowest energy that is counted, as in the 2s bands of N, O and F, is left out, so its count can be short. That limit may run through a band here, so the marks and centres of C 2p may depend on it.", "The highest energy at which Rb 4p holds most of the states is −9.07 eV, and the next band begins 0.20 eV above that."]}, "run_times": {"this_property": ["Our DFT code, r²SCAN single point with density of states (32 atoms, 48 k-points, 448-point k-mesh for the density of states): 84 s on 16 vCPUs (AMD EPYC)."]}}